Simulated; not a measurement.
{"formula": "ZnIn2TeSe3", "space_group": "P1", "property": "surface energy and band edges", "of": {"face": "(1 -1 0)", "terminations": ["Se, with In at 0.09 Å and Te at 0.19 Å beneath it as cut", "Se, with Zn at 0.09 Å beneath it as cut"]}, "method": {"name": "r²SCAN+rVV10 on a slab", "program": "dft"}, "notes": ["The cut breaks 2.1 In–Se (2.61 Å), 2.1 In–Te (2.78 Å) and 2.1 Zn–Se (2.47 Å) bonds per nm², for the two new faces together.", "The slab's two sides differ, so its energy and stress are their means, and any pair of numbers is in the order of the terminations.", "The slab is bare and stoichiometric. A learned potential (PET-OMat) chose its cut.", "The values leave out spin–orbit coupling.", "The remaining notes are on the crystal's structure and ground state.", "The gap in r²SCAN+rVV10 is typically 20 to 30% too narrow, by our tests."], "caution": "Some of these results are doubtful; see the notes after them.", "structure": {"cell": {"a": 5.817, "b": 5.836, "c": 7.105, "alpha": 113.3, "beta": 113.18, "gamma": 90.82}, "sites": [["Zn", "1a", 0, 0, 0], ["In", "1a", 0.2588, 0.7745, 0.5139], ["In", "1a", 0.4881, 0.5154, 0.0026], ["Te", "1a", 0.8619, 0.3536, 0.2822], ["Se", "1a", 0.0892, 0.1414, 0.7466], ["Se", "1a", 0.385, 0.9214, 0.26], ["Se", "1a", 0.6464, 0.6243, 0.7455]], "relaxed_in": "r²SCAN+rVV10", "starting_structure": "a calculated one from the Open Quantum Materials Database", "slab": {"atoms": 42, "thickness_A": 24.9, "surface_cell": {"a": 7.1, "b": 7.22, "gamma": 110.3}}}, "values": {"mean_surface_energy_J_per_m2": null, "ionisation_energy_eV": null, "electron_affinity_eV": null}, "ground_state": {"method": "r²SCAN+rVV10", "program": "dft", "energy_above_hull_meV_per_atom": 9, "magnetic_order": "none"}, "notes_on_the_results": {"notes": ["As cut, the slab has an electric field inside, from a polar cut or from charge that passes between its sides, and it wasn't relaxed. Another termination of this face needn't have one. Such a field tilts a slab's levels, and makes its energy depend on its thickness. So its figures are unreliable, and none is given as a value."], "on_the_method": {"known_error": "None applies, since it gives no value."}}, "run_times": {"this_property": ["The learned potential PET-OMat, first guess at the structure, which DFT may not use (7 atoms): 10 s on 4 vCPUs (AMD EPYC).", "The learned potential PET-OMat, screening and relaxations of candidate slabs, 6 runs (at most 128 atoms): from 55 s (1 face) to 4.2 min (14 faces) on 16 vCPUs (AMD EPYC), summing to 10 min.", "r²SCAN+rVV10 single point, 34 runs: from 9 s (14 atoms, 40 k-points) to 4.7 min (56 atoms, 50 k-points, cell with vacuum) on 16 vCPUs (AMD EPYC), summing to 41 min.", "r²SCAN+rVV10 single point, 6 runs (7 atoms): from 10 s to 13 s (both of those: 60 k-points) on 4 vCPUs (AMD EPYC), summing to 69 s.", "r²SCAN+rVV10 relaxation in a fixed cell, 2 runs (6 k-points, cell with vacuum): 78 s (42 atoms, 7 steps) and 3.6 min (56 atoms, 17 steps) on 16 vCPUs (AMD EPYC).", "r²SCAN+rVV10 single point with band energies (56 atoms, 15 k-points, bands at 22 k-points, cell with vacuum): 3.2 min on 16 vCPUs (AMD EPYC).", "r²SCAN+rVV10 single point with band energies, 2 runs (7 atoms, bands at 1 k-point): 8 s (45 k-points) and 16 s (100 k-points) on 4 vCPUs (AMD EPYC).", "HSE06 single point with band energies (7 atoms, 100 k-points, bands at 2 k-points): 40 s on 16 vCPUs (AMD EPYC).", "HSE06 single point (42 atoms, 6 k-points, cell with vacuum): 3.3 min on 16 vCPUs (AMD EPYC).", "Together these used 17 vCPU-hours.", "These runs were for 11 cuts of its faces together."]}}